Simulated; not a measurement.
{"formula": "TiSn9O20", "space_group": "C2/m", "property": "point defect", "of": {"defect": "Ti on Sn's site", "site": ["Sn", "4i", 0.1976, 0, 0.1988]}, "method": {"name": "r²SCAN supercell at one k-point, searched from several starting structures in PBEsol, corrected for its size, and set against HSE06's band edges", "program": "VASP 6.6.1, with our DFT code for the band edges and the permittivity, and pydefect 0.10.1 for the correction", "known_error": "This sort of defect wasn't checked systematically, but donors' levels deeper than 0.1 eV were 0.4 eV from measured ones on average, and anion vacancies' 0.6 eV; formation energies were 0.5 eV off for Schottky and Frenkel pairs, nearly all in halides, and a like calculation of neutral oxygen vacancies was 0.8 eV off."}, "notes": ["Where Ti has a partly filled d or f shell, its levels are less sure, since r²SCAN misplaces such a shell.", "But for a few atoms, the crystal's cell is nearly 5 copies of a smaller one. The smaller cell's bands and phonon branches are folded into this one's zone, so a gap may be direct, or a state or mode lie at Γ, only by that folding.", "O₂ is taken as no richer than at 1000 K and 1 bar, and all else is at 0 K.", "An electron that might trap itself beside it wasn't sought. Only the nearest neighbours are listed, so longer bonds may be left out. In such a compound of Ti, HSE06's gap may be too wide as well as too narrow, and the levels' depths err with it. The edges' error also passes into the formation energies of charged states, and of those with a shallow or localised carrier.", "The remaining notes are on the crystal's structure and ground state.", "The gap in r²SCAN is typically 20 to 30% too narrow, by our tests."], "caution": "Some of these results are doubtful; see the notes after them.", "structure": {"cell": {"a": 14.379, "b": 6.705, "c": 7.425, "beta": 92.48}, "sites": [["Ti", "2a", 0, 0, 0], ["Sn", "2c", 0, 0, 0.5], ["Sn", "4i", 0.1976, 0, 0.1988], ["Sn", "4i", 0.1994, 0, 0.7015], ["Sn", "4i", 0.3992, 0, 0.4013], ["Sn", "4i", 0.4012, 0, 0.9022], ["O", "4g", 0, 0.2987, 0], ["O", "4i", 0.0565, 0, 0.2469], ["O", "4i", 0.1329, 0, 0.9428], ["O", "4i", 0.2599, 0, 0.4554], ["O", "4i", 0.338, 0, 0.1451], ["O", "4i", 0.4618, 0, 0.6567], ["O", "8j", 0.1009, 0.1946, 0.5952], ["O", "8j", 0.1999, 0.3056, 0.1976]], "relaxed_in": "r²SCAN", "starting_structure": "a calculated one from the Materials Project"}, "values": {"host_band_gap_eV": 3.27, "stable_charges": [0], "transition_levels": [], "formation_energy_with_fermi_level_at_valence_band_top_eV": {"0": 0.24, "-1": 3.88}, "formation_energy_with_fermi_level_in_mid_gap_eV": 0.24, "growth_for_these_energies": {"favours_the_defect": "most", "chemical_potentials_from_elements_at_0_K_eV": {"Ti": -4.37, "Sn": 0.0}, "in_equilibrium_with": ["the phases into which the crystal would decompose, in its place", "solid SnO₂ from the Materials Project", "solid TiO₂ from the Materials Project"]}}, "ground_state": {"method": "r²SCAN", "program": "our DFT code", "energy_above_hull_meV_per_atom": 11, "magnetic_order": "none"}, "notes_on_the_results": {"notes": ["Charges from +2 to −2 were calculated, in a supercell of 90 atoms whose images lie 10.0 Å apart. There, at one mean-value k-point, away from Γ, VASP relaxed 19 defect structures with PBEsol, and then, with r²SCAN, the best at each charge that the defect held. A relaxation stops, often at its first step in the second functional, once it is predicted to gain under 4 meV more in the first or 8 meV in the second, and that gain is counted. One that runs out of steps may have up to 50 meV left. The size correction (after Kumagai and Oba) uses a static permittivity of 12.7 to 17.0 by axis. Of three sites it is on the one that is lowest at a charge of 0, by 0.09 and 0.10 eV in PBEsol. Its other charges were started only there, and on another site its levels may differ. Of the five sites that Sn has, only three were calculated.", "Aligned by the mean electrostatic potential, HSE06's valence-band top lies 0.87 eV below r²SCAN's, and its conduction-band bottom 0.17 eV above r²SCAN's, whose gap is 2.23 eV with the supercell's settings. These values leave out spin–orbit coupling, which hardly changes the ground state's gap. Unless it is said below, a deep level stays put while those edges move, so its depth changes by that edge's shift.", "No negative state was found to be stable in the gap (though the crossing (0/−1) lies only 0.37 eV inside the conduction band).", "At a charge of 0, it has 6 O at 1.95 to 2.01 Å, where Sn had 6 O at 2.05 to 2.08 Å. At a charge of +1 the defect has the localised hole. 79% of its orbital is on one O. The O's bond to Ti, of 1.98 Å, lengthens by 0.30 Å, and its 2 bonds to Sn, of 2.08 Å, lengthen by 0.06 Å.", "At a charge of +2 it or the atoms near it can rearrange, but the best such structure that was found misses being stable by 0.25 eV where it comes nearest: it has 6 O at 1.83 to 2.16 Å, where Sn had 6 O at 2.05 to 2.08 Å, and lies 0.3 Å off the site, and one O atom has moved 1.0 Å off its site, and two O have formed a bond of 1.51 Å.", "These energies put the crystal 11 meV per atom above its competing phases of other formulas, which is within the functional's error, so it is taken as level with them, which narrows the chemical potentials' range or fixes them.", "The following capture's numbers are only for information, and aren't settled, since the energy of one of its two charges isn't. At a charge of +1 the defect can capture an electron from the conduction-band bottom, which frees 2.83 eV. The atoms then move, by 2.7 amu^½ Å in mass-weighted distance, and give 1.11 eV to phonons, so the emission peaks at 1.72 eV. Of that relaxation, 0.30 eV is the correction for the cell's size, mostly for the ions' polarisation beyond it. The motion and its forces are only those within the cell. By the forces that set off that motion, the phonons' mean energy is 52 meV, and so the Huang–Rhys factor is 22. That makes the band 0.56 eV wide at half its height in the cold, and 0.65 eV at 300 K. The two states' parabolas cross 0.66 eV up, which is the classical barrier to capture without light. Any error in HSE06's gap passes into these energies.", "A hole traps itself beside it by 0.44 eV, and in the perfect crystal by 0.32 eV, so the defect hardly binds it, and the energy and levels at a charge of +1 aren't counted.", "These numbers aren't settled, and are only for information. With the Fermi level at the valence-band top, the formation energy came out at 0.04 eV at a charge of +2 and −0.20 eV at +1. A localised carrier's energy is from an orbital of the distorted cell without it, and moves with its band edge from r²SCAN to HSE06. Counted from the valence-band top, the runs put the level (+1/0) at 0.44 eV."]}, "run_times": {"this_property": ["Our DFT code, r²SCAN single point (30 atoms, 36 k-points): 18 s on 4 vCPUs (Intel Xeon).", "Our DFT code, HSE06 single point (30 atoms, 36 k-points): 89 s on 16 vCPUs (AMD EPYC).", "Our DFT code, r²SCAN single point with band energies (30 atoms, 50 k-points, bands at 4 k-points): 29 s on 4 vCPUs (Intel Xeon Platinum 8488C).", "Our DFT code, r²SCAN DFPT Γ-point phonons, permittivity and Born charges with their ground state (30 atoms, 48 k-points, further k-points of its own for the field's response): 3.4 min on 16 vCPUs (AMD EPYC).", "pydefect, finite-size charge corrections, 20 runs: 2 to 4 s each on 4 vCPUs, summing to 61 s.", "Its runs, timed or not, include those on the perfect crystal, and any on an element, but not those behind its hull of competing phases."]}}